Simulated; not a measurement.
{"formula": "TlSr2FeO5", "space_group": "Cmc2_1", "property": "relaxed structure and formation energy", "method": {"name": "r²SCAN+U (U = 2.5 eV on Fe)", "program": "dft", "known_error": "On oxides and halides with a U in our tests, it missed measured formation enthalpies by 0.03 eV per atom and volumes by 1% on average. Its competing phases and elements may have used any of our builds. Put on one zero, their energies agreed within 0.13 meV per atom in nine of ten, but about one magnetic run in fifty ended in another state."}, "notes": ["The values with spin–orbit coupling rest on a further run, with no atom moved and the spins started along c. All the others leave it out.", "The hull is built from a list of measured and predicted phases of these elements, in the same method. Most of those were relaxed by a learned potential and then loosely by DFT, which in a few left the potential's cell as it was.", "The energies of the metals with a U, and of O₂, F₂ and Cl₂, each have a shift that is fitted to measured formation enthalpies.", "A label such as Sr1 counts that element's sites, in the structure's order.", "Our list of phases has no other structure of this formula, so none was compared.", "Its gap is called direct or indirect in the zone of the magnetic cell, which is twice as large as the crystal's primitive cell and folds its bands.", "In our tests on oxides, the gap in r²SCAN with a U missed measured ones by 0.5 eV on average, and was about as often too wide as too narrow.", "r²SCAN+U can choose the wrong magnetic order, or give one to a crystal that really has none."], "caution": "Some of these results are doubtful; see the notes after them.", "values": {"formation_energy_eV_per_atom": -2.139, "energy_above_hull_meV_per_atom": 30, "band_gap_eV": 1.85, "gap_is_direct": false, "least_direct_gap_eV": 1.93, "density_g_per_cm3": 6.69, "volume_Å3_per_atom": 14.22, "magnetic_order": "antiferromagnetic", "kind_of_order_is_decided_in_this_method": true, "net_moment_μB_per_formula_unit": 0.0, "formation_energy_with_spin_orbit_eV_per_atom": -2.129, "band_gap_with_spin_orbit_eV": 1.85, "dimensions_of_bonding": 3, "is_polar": true, "nearest_neighbours_Å": {"Fe–O": 1.86, "Tl–O": 2.25, "Sr–O": 2.54}, "neighbours": {"Tl": "6 O at 2.25 to 2.49 Å [TlO₆ octahedron, uneven bonds, angles 82 to 98°]", "Sr1 and Sr2": "8 O at 2.54 to 2.95 Å", "Fe": "4 O (1 at 1.86, 1 at 1.90 and 2 at 1.91 Å) [FeO₄, with angles of 98, 104, 111 and 125°]", "O1": "2 Fe at 1.91 Å (125° apart), 1 Tl at 2.49 Å and 2 Sr at 2.81 and 2.95 Å", "O2 and O3": "2 Tl at 2.25 to 2.26 Å (97 to 98° apart) and 3 Sr at 2.54 to 2.67 Å", "O4": "1 Fe at 1.90 Å, 1 Tl at 2.37 Å and 4 Sr (2 at 2.63 and 2 at 2.87 Å)", "O5": "1 Fe at 1.86 Å and 4 Sr (2 at 2.55 and 2 at 2.57 Å)"}, "shortest_distances_of_other_pairs_Å": {"Tl–Sr": 3.21, "Sr–Fe": 3.26, "Tl–Tl": 3.4, "Sr–Sr": 3.4, "Fe–Fe": 3.4, "Tl–Fe": 3.5}, "lowest_mixture_of_other_formulas": [{"formula": "Sr3Fe2O6", "space_group": "I4/mmm", "share_of_atoms": 0.611, "formation_energy_eV_per_atom": -2.55, "structure_is_from": "the Materials Project"}, {"formula": "Tl2SrO4", "space_group": "Pnma", "share_of_atoms": 0.389, "formation_energy_eV_per_atom": -1.571, "structure_is_from": "the Materials Project"}], "energy_above_that_mixture_meV_per_atom": 30}, "structure": {"cell": {"a": 3.397, "b": 14.554, "c": 10.352}, "sites": [["Tl", "4a", 0, 0.2167, 0], ["Sr", "4a", 0, 0.1172, 0.2977], ["Sr", "4a", 0, 0.1282, 0.7159], ["Fe", "4a", 0, 0.4923, 0.5265], ["O", "4a", 0, 0.0479, 0.9631], ["O", "4a", 0, 0.2876, 0.3554], ["O", "4a", 0, 0.2957, 0.6409], ["O", "4a", 0, 0.3792, -0.0078], ["O", "4a", 0, 0.5021, 0.2065]], "relaxed_in": "r²SCAN+U (U = 2.5 eV on Fe)", "before_relaxation": {"source": "a calculated one from the Alexandria database", "space_group": "Cmc2_1", "cell": {"a": 3.489, "b": 14.069, "c": 10.777}, "sites": [["Tl", "4a", 0, 0.214, 0], ["Sr", "4a", 0, 0.1017, 0.3309], ["Sr", "4a", 0, 0.1417, 0.7136], ["Fe", "4a", 0, 0.4782, 0.5637], ["O", "4a", 0, 0.0448, 0.9866], ["O", "4a", 0, 0.2791, 0.3557], ["O", "4a", 0, 0.3227, 0.6321], ["O", "4a", 0, 0.3803, 0.0172], ["O", "4a", 0, 0.4918, 0.2337]]}}, "notes_on_the_results": {"notes": ["DFT reaches this structure both by itself and after a learned potential has taken the relaxation's first steps. No distortion of lower symmetry was looked for, except any that an order of spins or orbitals brings, so the crystal may be unstable against one.", "The crystal's relaxation moved far from the starting structure.", "Through its 6 O, Tl shares a face with 1 Sr, edges with 2 Tl and 5 Sr, and corners with 5 Sr and 3 Fe. Through its 8 O, Sr1 shares faces with 3 Sr, edges with 3 Tl, 3 Sr and 2 Fe, and corners with 3 Tl, 4 Sr and 2 Fe. Through its 8 O, Sr2 shares faces with 1 Tl and 3 Sr, edges with 2 Tl, 3 Sr and 2 Fe, and corners with 2 Tl, 4 Sr and 2 Fe. Through its 4 O, Fe shares edges with 4 Sr, and corners with 3 Tl, 4 Sr and 2 Fe (Fe–O–Fe 125°).", "The formation energy is relative to hcp Tl, fcc Sr (ferromagnetic in r²SCAN, unlike the real metal; the moments lower that metal by about 8 meV per Sr atom), Fe's fitted energy and O₂'s fitted energy.", "The relaxed crystal is itself among the listed phases, one from Alexandria.", "Occupations of the d shells' natural orbitals, out of 1 for each spin, with U = 2.5 eV on Fe: Fe, majority 1.00 × 2, 0.99 × 3 and minority 0.25, 0.22, 0.20, 0.13 × 2."]}, "run_times": {"relaxation_and_ground_state": ["The learned potential PET-OMat, first guess at the structure, which DFT may not use (18 atoms): 8 s on 4 vCPUs (Intel Xeon).", "r²SCAN+U single point, 10 runs: from 16 s (18 atoms, 40 k-points, light settings) to 50 s (36 atoms, 20 k-points, spin-polarised, light settings) on 4 vCPUs, summing to 5.4 min.", "r²SCAN+U single point, 12 runs (spin-polarised): from 11 s (36 atoms, 20 k-points, light settings) to 1.7 min (72 atoms, 36 k-points, light settings) on 16 vCPUs, summing to 8.8 min.", "r²SCAN+U relaxation, 4 runs (spin-polarised): from 19 s (18 atoms, 24 k-points, 8 steps) to 48 s (36 atoms, 20 k-points, 6 steps) on 16 vCPUs (Intel Xeon), summing to 2.1 min.", "r²SCAN+U single point with band energies, 3 runs (36 atoms, spin-polarised): from 17 s (12 k-points, bands at 12 k-points) to 2.9 min (96 k-points, bands at 64 k-points) on 16 vCPUs, summing to 4.3 min.", "r²SCAN+U+SOC single point with band energies (36 atoms, 12 k-points, bands at 12 k-points): 76 s on 16 vCPUs (Intel Xeon).", "Together these used 4.8 vCPU-hours."]}}